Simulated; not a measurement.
{"formula": "Na3I2Cl", "space_group": "Immm", "property": "refractive index and optical absorption", "method": {"name": "r²SCAN+rVV10 by independent particles, moved to HSE06's gap, without excitons, local fields, phonons or spin–orbit coupling", "program": "dft", "known_error": "In our tests on 54 crystals with direct gaps over 1.2 eV, it missed the refractive index measured below the gap by 3% on average, while Abbe numbers were about a quarter too high, and absorption near the edge was often only half the measured."}, "notes": ["If p, d or f levels of I form a band edge, spin–orbit coupling mixes them, which can shrink the spread between polarisations.", "The onsets rest on HSE06's gap, which is too narrow in such halides, and leave out excitons, which lower a real edge and so take back part of that error. In our tests on five, that gap lay from 1.5 eV under the measured edge of absorption to 0.3 above it.", "The remaining notes are on the crystal's structure and ground state.", "The gap of a halide in r²SCAN+rVV10 is typically 25 to 35% too narrow, by our tests.", "With spin–orbit coupling a gap in r²SCAN+rVV10 is usually too narrow, so it needn't be nearer the real one than the gap without."], "caution": "Some of these results are doubtful; see the notes after them.", "structure": {"cell": {"a": 4.312, "b": 6.188, "c": 13.069}, "sites": [["Na", "2a", 0, 0, 0], ["Na", "4i", 0, 0, 0.356], ["I", "4j", 0.5, 0, 0.1699], ["Cl", "2d", 0.5, 0, 0.5]], "relaxed_in": "r²SCAN+rVV10", "starting_structure": "a calculated one from the Alexandria database"}, "values": {"refractive_index_at_long_wavelengths": 1.78, "electronic_permittivity": 3.18, "refractive_index_at_589_nm": 1.82, "birefringence_at_long_wavelengths": 0.003, "birefringence_at_589_nm": 0.004, "abbe_number": 29, "onset_of_direct_absorption_at_1_per_μm_eV": 4.85, "onset_above_band_gap_eV": 0.23, "onset_of_direct_absorption_at_10_per_μm_eV": 5.96, "direct_absorption_at_589_nm_per_μm": 0, "efficiency_of_an_ideal_solar_cell_0.5_μm_thick_by_direct_absorption_percent": 0.0}, "ground_state": {"method": "r²SCAN+rVV10", "program": "dft", "energy_above_hull_meV_per_atom": 33, "magnetic_order": "none"}, "notes_on_the_results": {"notes": ["Every transition is moved up by 0.38 eV, which makes the least direct gap 4.67 eV, as in HSE06. The band gap in HSE06 is 4.63 eV, and without phonons nothing is absorbed between the two.", "The transition across r²SCAN+rVV10's least direct gap, at Γ, is allowed: its Kane energy 2|p|²/m is 2.26 eV, as a mean over polarisations (6.8 along a, 0.00 along b and 0.00 along c).", "Some polarisation reaches 1 per μm at 4.70 eV, and at 5.17 eV all of them do, a spread of 0.47 eV. By axis, it is first reached at 4.70 eV along a, 5.07 eV along b and 5.17 eV along c.", "Up to 12 eV, the mean ε₂, smoothed by 0.1 eV, has a peak of 7.9 at 7.6 eV.", "Spin–orbit coupling, which is left out, narrows the least direct gap by 0.22 eV, and may move the onsets by as much."]}, "run_times": {"this_property": ["HSE06 single point with band energies (6 atoms, 36 k-points, bands at 1 k-point): 8 s on 16 vCPUs (Intel Xeon).", "r²SCAN+rVV10 single point with independent-particle optics (6 atoms, 120 k-points, 60-point k-mesh for the optics, 66 bands, k·p interpolation between the k-points): 56 s on 4 vCPUs (Intel Xeon).", "r²SCAN+rVV10 single point with independent-particle optics (6 atoms, 120 k-points, 1 k-point for the optics, 16 empty bands): 31 s on 4 vCPUs (Intel Xeon).", "Together these used 7.9 vCPU-minutes."]}}